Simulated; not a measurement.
{"formula": "LiNbSe3", "space_group": "Cc", "property": "band gap", "method": {"name": "HSE06, without phonons or spin–orbit coupling, but for the values that name the coupling", "program": "dft", "known_error": "In our tests on 150 semiconductors to which it gave 1 to 4 eV, HSE06 missed the measured gap by 0.3 eV on average, and was up to about 1 eV too narrow in ionic ones."}, "notes": ["HSE06's band edges were sought on its k-mesh, at points where the ground state's bands lie at or near their edges, and where its own levels pointed to a narrower gap. So a place that symmetry doesn't fix is usually taken from those bands, and is only rough.", "Coordinates of k are in the reciprocal axes of the conventional cell."], "caution": "The crystal's structure or ground state is in some doubt; see the notes after the results.", "structure": {"cell": {"a": 7.04, "b": 11.381, "c": 6.418, "beta": 110.06}, "sites": [["Li", "4a", 0, 0.1512, 0], ["Nb", "4a", -0.0196, 0.4977, 0.7028], ["Se", "4a", 0.2846, 0.4841, 0.0843], ["Se", "4a", 0.3117, 0.1497, 0.4088], ["Se", "4a", 0.3438, 0.1578, -0.0803]], "relaxed_in": "r²SCAN", "starting_structure": "a calculated one from the Alexandria database"}, "values": {"band_gap_eV": 1.17, "gap_type": "indirect", "valence_top_at": "zone-boundary point k = (0, 1, 0)", "conduction_bottom_at": "near k = (0.75, 0, −0.22)", "least_direct_gap_eV": 1.21, "least_direct_gap_at": "zone-boundary point k = (0, 1, 0)", "band_gap_with_spin_orbit_eV": 1.16}, "ground_state": {"method": "r²SCAN", "program": "dft", "energy_above_hull_meV_per_atom": 47, "band_gap_eV": 0.8, "magnetic_order": "none"}, "notes_on_the_results": {"notes": ["The gap with spin–orbit coupling is HSE06's, less the 0.01 eV that the coupling takes from the gap in r²SCAN on this structure.", "The remaining notes are on the crystal's structure and ground state.", "The crystal's relaxation moved far from the starting structure."]}, "run_times": {"this_property": ["HSE06 single point with band energies (10 atoms, 80 k-points, bands at 2 k-points): 85 s on 16 vCPUs (Intel Xeon).", "HSE06 single point (10 atoms, 80 k-points): 32 s on 16 vCPUs (Intel Xeon).", "r²SCAN+SOC single point with band energies (10 atoms, 80 k-points, with a search for the band edges over many further k-points): 79 s on 16 vCPUs (Intel Xeon).", "Together these used 52 vCPU-minutes.", "Of these, the runs added for a study of the band edges with spin–orbit coupling (methods run: r²SCAN+SOC) used 21 vCPU-minutes.", "A calculation may also rest on runs that weren't added for it."]}}